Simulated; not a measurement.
{"formula": "FeCo6Ge", "space_group": "P-6m2", "property": "electric field gradients and quadrupole couplings", "method": {"name": "r²SCAN", "program": "dft", "known_error": "In our tests on 74 crystals, none a known magnet or with a U, 83 quadrupole couplings lay typically 10% from the measured ones, but small ones can be far off, and in four salts with nearly degenerate d orbitals Fe's Mössbauer splittings were mostly 1.6 to 3 times too large."}, "notes": ["The gradients are for atoms at rest. Vzz is the tensor's principal value of largest size. A coupling is the size of eQVzz/h, for the isotope's tabulated quadrupole moment Q (Stone, IAEA, INDC(NDS)-0833, 2021). A site's number counts its element's sites in the structure's order.", "The gradients are those of the magnetic state, whose order, uneven filling of the orbitals or slight distortion can give a site a gradient or an asymmetry that the structure's symmetry forbids. Where it makes a site's atoms differ, the largest is given. An NQR line leaves out the hyperfine field of that order, which would split it.", "The remaining notes are on the crystal's structure and ground state.", "r²SCAN puts the magnetic metals Cr, Fe and Co too low in energy beside many of their compounds, so one that has been made can seem unstable, most of all where that element is among its competing phases.", "r²SCAN can give a metal moments that are too large, or that the real one lacks, and can choose the wrong order."], "caution": "Some of these results are doubtful; see the notes after them.", "values": {"sites": {"Fe": {"Vzz_1e21_V_per_m2": 0.51, "asymmetry": 0.0}, "Co1": {"Vzz_1e21_V_per_m2": -4.42, "asymmetry": 0.4, "Vzz_axis": "at right angles to c (towards a neighbouring Fe)", "isotope": "59Co", "quadrupole_coupling_size_MHz": 44.9, "highest_NQR_line_MHz": 9.46}, "Co2": {"Vzz_1e21_V_per_m2": 2.3, "asymmetry": 0.32, "Vzz_axis": "at right angles to c (towards a neighbouring Ge)", "isotope": "59Co", "quadrupole_coupling_size_MHz": 23.3, "highest_NQR_line_MHz": 4.95}, "Ge": {"Vzz_1e21_V_per_m2": -0.75, "asymmetry": 0.0, "isotope": "73Ge", "quadrupole_coupling_size_MHz": 3.56, "highest_NQR_line_MHz": 0.593}}}, "structure": {"cell": {"a": 5.008, "c": 4.107}, "sites": [["Fe", "1a", 0, 0, 0], ["Co", "3j", 0.5011, 0.4989, 0], ["Co", "3k", 0.833, 0.167, 0.5], ["Ge", "1d", "1/3", "2/3", 0.5]], "relaxed_in": "r²SCAN", "starting_structure": "a calculated one from the Alexandria database"}, "ground_state": {"method": "r²SCAN", "program": "dft", "energy_above_hull_meV_per_atom": 158, "magnetic_order": "ferromagnetic"}, "notes_on_the_results": {"notes": ["At Co2, a coarser mesh of k-points changes the gradient by 7%.", "By Löwdin's projections, Co1's d orbitals hold 7.80 electrons, and dxy + dx²−y² − (dxz + dyz)/2 − dz² is −0.13, with z along the axis of Vzz; Co2's d orbitals hold 7.82 electrons, and dxy + dx²−y² − (dxz + dyz)/2 − dz² is +0.01, with z along the axis of Vzz. These counts move charge from anions to cations, so they compare only between sites with like neighbours, and to about 0.03 electron. A positive imbalance makes Vzz more positive, but uneven p orbitals, which aren't counted, often outweigh it.", "At Fe and Ge, a coarser mesh of k-points may change the gradient by up to a quarter, or by 0.04 × 10²¹ V/m² where it is small."]}, "run_times": {"this_property": ["r²SCAN single point with electric field gradients, 2 runs (8 atoms, spin-polarised): 79 s (2,704 k-points) and 2.0 min (5,120 k-points) on 16 vCPUs (AMD EPYC).", "r²SCAN single point (8 atoms, 1,200 k-points, spin-polarised): 2.2 min on 4 vCPUs (AMD EPYC).", "Together these used 61 vCPU-minutes."]}}